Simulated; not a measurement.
{"formula": "Er4YAl15", "space_group": "R-3m", "property": "electron–phonon coupling and superconductivity", "method": {"name": "Harmonic phonons and their coupling to the electrons by linear response in r²SCAN, without spin–orbit coupling, and then the isotropic Eliashberg equations, with an assumed μ* of 0.13, the conventional value (arXiv:cond-mat/9604124), which we take at the phonons' root mean square energy", "program": "our DFT code", "known_error": "In our tests on 39 superconductors it gave 0.3 to 5.5 times the measured transition temperature, and typically 1.3 times, on 20 its λ was typically 1.5 times the value inferred from experiment, and a few metals that hardly superconduct, or don't, got transitions of up to 12 K, but no crystal in those tests has 4f moments."}, "notes": ["The mesh of phonons stands for a supercell 12 Å wide. The electrons' smearing of 0.4 eV, with which the phonons were calculated, can hide a weak charge-density wave. For the sums over the Fermi surface, the phonons and their coupling were interpolated onto a much denser mesh.", "With an eighth of the points on the mesh for the Fermi surface, λ comes out within 1%. The full mesh's density of states is within 3% of the converged one. The phonons' own mesh wasn't refined. At q = (0, 0, 1.5) and q = (0.5, 0, 0.5) in the reciprocal axes of the cell that is given, where a distortion would double the primitive cell, the phonons are merely interpolated, so an instability there could be missed.", "The 4f moments of Er, which would break the pairs and could remove any transition, are left out.", "A transition temperature of zero means that none was found down to 0.1 K.", "The remaining notes are on the crystal's structure and ground state.", "Er is calculated as trivalent, with its 4f electrons held in the core, so their moment and levels are left out. Its PAW file is pslibrary's, regenerated with an added f projector that was set by agreement with VASP."], "structure": {"cell": {"a": 6.048, "c": 35.625}, "sites": [["Er", "6c", 0, 0, 0.1311], ["Er", "6c", 0, 0, 0.4001], ["Y", "3a", 0, 0, 0], ["Al", "9e", 0.5, 0, 0], ["Al", "18h", 0.1492, 0.8508, 0.7332], ["Al", "18h", 0.1639, 0.8361, 0.1998]], "relaxed_in": "r²SCAN", "starting_structure": "a calculated one from the Materials Project"}, "values": {"electron_phonon_coupling_lambda": 0.27, "lambda_by_the_element_that_moves": {"Er": 0.07, "Y": 0.01, "Al": 0.19}, "three_lowest_branches_share_of_lambda_percent": 10, "most_strongly_coupled_share_of_the_zone_that_gives_half_of_lambda_percent": 46, "superconducting_temperature_without_4f_moments_K": 0.0, "superconducting_temperature_at_other_mu_star_without_4f_moments_K": {"0.10": 0, "0.16": 0}, "superconducting_temperature_anisotropic_without_4f_moments_K": 0.0, "sommerfeld_coefficient_with_phonon_enhancement_mJ_per_K2_per_mol_of_formula_units": 16, "states_of_both_spins_at_fermi_level_per_eV_per_atom": 0.26, "plasma_energy_eV": 4.0, "root_mean_square_fermi_speed_1e6_m_per_s": 0.66, "coupling_weighted_logarithmic_mean_phonon_energy_meV": 22, "coupling_weighted_root_mean_square_phonon_energy_meV": 26, "lambda_times_mean_square_phonon_energy_meV2": 180, "phonon_energy_below_which_half_of_lambda_lies_meV": 24, "highest_phonon_energy_meV": 40}, "ground_state": {"method": "r²SCAN", "program": "our DFT code", "energy_above_hull_meV_per_atom": 3, "magnetic_order_without_4f_moments": "none"}, "run_times": {"this_property": ["Our DFT code, r²SCAN single point (20 atoms, 32 k-points): 13 s on 4 vCPUs (Intel Xeon).", "Our DFT code, r²SCAN single point (20 atoms, 256 k-points): 9 s on 16 vCPUs (Intel Xeon).", "Our DFT code, r²SCAN relaxation (20 atoms, 108 k-points, 3 steps): 7 s on 16 vCPUs (Intel Xeon).", "Our DFT code, r²SCAN DFPT electron–phonon coupling with its ground state, Boltzmann resistivity and Eliashberg equations (20 atoms, 108 k-points, 4-point q-mesh, 2,048-point fine k- and q-mesh): 1.7 h on 60 vCPUs (Intel Xeon).", "Together these used 104 vCPU-hours."]}}